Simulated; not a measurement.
{"formula": "Ba2AsP", "space_group": "Cm", "property": "effective masses", "method": {"name": "r²SCAN+rVV10 without spin–orbit coupling or phonons, as the bare bands' conductivity masses, averaged over each edge's carriers at 300 K", "program": "The DFT code and BoltzTraP2 26.3.1"}, "notes": ["A carrier's mass is the harmonic mean over directions.", "The distance to the next band is the least at one k-point, among the states within 0.1 eV of the edge.", "Coordinates of k are in the reciprocal axes of the conventional cell."], "caution": "Some of these results are doubtful; see the notes after them.", "structure": {"cell": {"a": 11.347, "b": 4.523, "c": 5.01, "beta": 98.75}, "sites": [["Ba", "2a", 0, 0, 0], ["Ba", "2a", 0.2546, 0, 0.4571], ["As", "2a", 0.543, 0, 0.5574], ["P", "2a", 0.7149, 0, 0.8945]], "relaxed_in": "r²SCAN+rVV10", "starting_structure": "a calculated one from the Alexandria database"}, "values": {"electron_mass_mₑ": 0.67, "electron_masses_by_direction_mₑ": {"along b": 0.47, "at 17° from [10−1]": 0.55, "at 26° from [101]": 1.9}, "electron_density_of_states_mass_mₑ": 1.1, "effective_density_of_conduction_states_at_300_K_per_cm3": 2.8e+19, "conduction_bottom_at": "near k = (0.87, 0, −0.07)", "distance_to_the_next_conduction_band_eV": 0.43, "hole_mass_mₑ": 0.3, "hole_masses_by_direction_mₑ": {"along b": 0.15, "at 22° from c": 0.41, "at 6° from [101]": 1.2}, "hole_density_of_states_mass_mₑ": 0.39, "effective_density_of_valence_states_at_300_K_per_cm3": 6.1e+18, "valence_top_at": "zone-boundary point k = (1, 0, 0)", "distance_to_the_next_valence_band_eV": 1.01}, "ground_state": {"method": "r²SCAN+rVV10", "program": "dft", "energy_above_hull_meV_per_atom": 64, "magnetic_order": "none"}, "notes_on_the_results": {"notes": ["The gap of these bands, 0.16 eV, is well under HSE06's with spin–orbit coupling, 0.42, so a light band's mass is probably too light.", "The remaining notes are on the crystal's structure and ground state.", "In r²SCAN+rVV10, a gap as narrow as this crystal's is often half the real one, or less."], "on_the_method": {"known_error": "These bands' gap is far from HSE06's, which our tests don't cover, and a light band's mass can then be off by a factor of two or more."}}, "run_times": {"this_property": ["r²SCAN+rVV10 single point with band energies, 2 runs (4 atoms, 192 k-points): 10 s (bands at 1 k-point) and 16 s (bands at 119 k-points) on 4 vCPUs (AMD EPYC).", "r²SCAN+rVV10 single point with band energies, 4 runs (4 atoms, 192 k-points): from 6 s (bands at 265 k-points) to 10 s (bands at 271 k-points) on 16 vCPUs (AMD EPYC), summing to 32 s.", "BoltzTraP2, band interpolation and Boltzmann transport (4 atoms, 3 bands, 631 irreducible k-points): 10 s on 4 vCPUs (AMD EPYC).", "Together these used 11 vCPU-minutes."]}}